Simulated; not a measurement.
{"formula": "Ca2TiO4", "space_group": "Pnma", "property": "point defect", "of": {"defect": "interstitial O"}, "method": {"name": "HSE06 supercell at one k-point, with the atoms held where r²SCAN left them after a search in PBEsol, and corrected for its size", "program": "VASP 6.6.1, with our DFT code for the band gap and the permittivities, and pydefect 0.10.1 for the correction"}, "notes": ["Charges from +2 to −2 were calculated, in a supercell of 112 atoms whose images lie 12.7 Å apart. There, at one mean-value k-point, away from Γ, VASP relaxed 19 defect structures with PBEsol, and then, with r²SCAN, the best at each charge that the defect held. A relaxation stops, often at its first step in the second functional, once it is predicted to gain under 4 meV more in the first or 8 meV in the second, and that gain is counted. One that runs out of steps may have up to 50 meV left. The size correction (after Kumagai and Oba) uses a static permittivity of 8.2 to 8.6 by axis.", "Each charge's spin was chosen at a k-point that splits degenerate levels, and in PBEsol unless another came close there, so a higher one may be the true one. Only its likeliest places were calculated, so a lower one may have been missed. Only the nearest neighbours are listed, so longer bonds may be left out.", "In such a compound of Ti, HSE06's gap may be too wide as well as too narrow, and the levels' depths err with it.", "The remaining notes are on the crystal's structure and ground state.", "In a wide-gap oxide of Ti, V, Nb, Ta, Mo or W, the gap in r²SCAN is typically 0 to 15% below the measured edge of absorption, by our tests."], "caution": "Some of these results are doubtful; see the notes after them.", "structure": {"cell": {"a": 11.356, "b": 6.754, "c": 5.39}, "sites": [["Ca", "4a", 0, 0, 0], ["Ca", "4c", 0.2223, 0.25, 0.4929], ["Ti", "4c", 0.4038, 0.25, 0.9351], ["O", "4c", 0.0479, 0.25, 0.7152], ["O", "4c", 0.4071, 0.25, 0.2755], ["O", "8d", 0.1633, 0.5397, 0.2802]], "relaxed_in": "r²SCAN", "starting_structure": "a guess, made by putting other elements into another crystal's structure, and relaxing or resizing it with learned potentials"}, "values": {"host_band_gap_eV": 5.83, "stable_charges": [1, 0, -1, -2], "transition_levels": [{"charges": "+1/0", "above_valence_band_eV": 0.85, "below_conduction_band_eV": 4.98}, {"charges": "0/-1", "above_valence_band_eV": 2.7, "below_conduction_band_eV": 3.13}, {"charges": "-1/-2", "above_valence_band_eV": 3.02, "below_conduction_band_eV": 2.81}]}, "ground_state": {"method": "r²SCAN", "program": "our DFT code", "energy_above_hull_meV_per_atom": 0, "magnetic_order": "none"}, "notes_on_the_results": {"notes": ["VASP then ran HSE06 on four of the defect's structures and on the perfect cell, with the atoms held. Those are the states that were stable in r²SCAN or might become so, and the hybrid hasn't tested any other charge. The valence-band top is the perfect cell's highest level, moved by r²SCAN's step from its k-point to the true top, and the gap of 5.8 eV is HSE06's by our DFT code.", "As the Fermi level rises through the gap, the defect's charge goes from +1 to 0, then −1, then −2. (+1/0) lies 0.85 eV above the valence-band top and 4.98 eV below the conduction-band bottom. (0/−1) lies 2.70 eV above the valence-band top and 3.13 eV below the conduction-band bottom. (−1/−2) lies 3.02 eV above the valence-band top and 2.81 eV below the conduction-band bottom.", "Counting from the valence-band top, the study from r²SCAN's energies, in the same gap, has (+1/0) at 0.86 eV; (0/−1) at 2.41 eV; (−1/−2) at 2.94 eV.", "At a charge of −2, it has 1 Ti at 1.90 Å and 3 Ca at 2.30 to 2.42 Å. At a charge of −1, with one unpaired electron and 78% of the atoms' spin on one O, it has 1 Ti at 2.12 Å, 3 Ca at 2.35 to 2.66 Å and 2 O at 2.54 Å. At a charge of 0, it has 1 O at 1.48 Å. At a charge of +1, with one unpaired electron and 85% of the atoms' spin on two O, it has 1 O at 1.37 Å.", "At a charge of +1, HSE06 leaves a force of 2.4 eV/Å, net of any in the perfect cell, on an atom, so that state might gain up to some tenths of an eV by relaxing."], "on_the_method": {"known_error": "This sort of defect wasn't checked systematically, but donors' levels deeper than 0.1 eV were 0.3 eV from measured ones on average, and anion vacancies' 0.5 eV."}}, "run_times": {"this_property": ["Our DFT code, r²SCAN single point (28 atoms, 24 k-points): 15 s on 4 vCPUs (AMD EPYC).", "Our DFT code, HSE06 single point (28 atoms, 18 k-points): 84 s on 16 vCPUs (AMD EPYC).", "Our DFT code, r²SCAN single point with band energies (28 atoms, 64 k-points, bands at 4 k-points): 12 s on 16 vCPUs (AMD EPYC).", "Our DFT code, r²SCAN DFPT Γ-point phonons, permittivity and Born charges with their ground state (28 atoms, 24 k-points, further k-points of its own for the field's response): 58 s on 16 vCPUs (AMD EPYC).", "pydefect, finite-size charge corrections, 19 runs: 2 to 3 s each on 4 vCPUs, summing to 49 s.", "Its runs, timed or not, include those on the perfect crystal, and the semilocal search for the defect's structures."]}}